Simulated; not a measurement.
{"formula": "AlCrO2Cl2", "space_group": "Pmm2", "property": "Bader charges", "method": {"name": "r²SCAN+U+rVV10 (U = 1 eV on Cr), with Bader's analysis of the density", "program": "our DFT code", "known_error": "In our tests on over 100 crystals, our DFT code's and VASP's mean charges of an element differed by 0.01 e in the median, and by about 0.3 e at most, in perchlorates, where our DFT code's match a calculation with all the electrons."}, "notes": ["Sites are numbered by element in the order of the structure's list, and are given only where an element's atoms differ by 0.05 e or more.", "A Bader charge is not an oxidation state: in a salt it's usually smaller, and in an alloy it also counts how the atoms share the space.", "Our own script averages the atoms' charges, and gives any maximum of the density on a bond between two like atoms of a non-metal or metalloid to those atoms.", "The remaining notes are on the crystal's structure and ground state.", "In our tests on oxides, the gap in r²SCAN with a U missed measured ones by 0.5 eV on average, and was about as often too wide as too narrow.", "r²SCAN+U+rVV10 can choose the wrong magnetic order, or give one to a crystal that really has none."], "values": {"mean_charges_e": {"Al": 2.56, "Cr": 1.79, "O": -1.47, "Cl": -0.7}, "charges_of_unlike_sites_e": {"Cl1": -0.57, "Cl2": -0.82}, "mean_basin_volumes_Å3": {"Al": 3.5, "Cr": 8.1, "O": 12.4, "Cl": 27.6}}, "structure": {"cell": {"a": 3.147, "b": 3.757, "c": 7.758}, "sites": [["Al", "1a", 0, 0, 0], ["Cr", "1d", 0.5, 0.5, 0.2139], ["O", "1b", 0, 0.5, 0.0485], ["O", "1c", 0.5, 0, 0.1502], ["Cl", "1b", 0, 0.5, 0.433], ["Cl", "1c", 0.5, 0, 0.7836]], "relaxed_in": "r²SCAN+U+rVV10 (U = 1 eV on Cr)", "starting_structure": "a calculated one from the Open Quantum Materials Database"}, "ground_state": {"method": "r²SCAN+U+rVV10", "program": "our DFT code", "energy_above_hull_meV_per_atom": 90, "magnetic_order": "antiferromagnetic"}, "run_times": {"this_property": ["Our DFT code, r²SCAN+U+rVV10 single point with Bader charges (24 atoms, 112 k-points, spin-polarised): 21 s on 16 vCPUs (AMD EPYC)."]}}